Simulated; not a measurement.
{"formula": "Sr3Bi2O", "space_group": "Cmcm", "property": "surface energy and work function", "of": {"face": "(1 5 0)", "termination": "O, with Bi at 0.47 Å beneath it as cut"}, "method": {"name": "r²SCAN+rVV10 on a slab", "program": "dft", "known_error": "In our r²SCAN tests, work functions were 0.2 eV too low on average and up to 0.7 (37 faces of 16 crystals), and five elements' mean surface energies within 21% of measurement; compounds' are untested."}, "notes": ["The surface stress is rough: in our test on one face of a metal, it went from 0.8 to 1.9 N/m with the mesh and the thickness.", "The cut breaks 11.8 Sr–Bi (3.48 to 3.64 Å) and 1.7 Sr–O (2.42 Å) bonds per nm², for the two new faces together.", "The slab is bare and stoichiometric. A learned potential (PET-OMat) chose its cut and starting positions, from which r²SCAN+rVV10 relaxed it, with its middle held. A reconstruction may have been missed, and no other thickness was tried.", "The values leave out spin–orbit coupling."], "values": {"surface_energy_J_per_m2": 0.61, "work_function_eV": 3.38, "tensile_surface_stress_averaged_over_directions_N_per_m": 0.4, "outer_atoms_move_out_from_slab_middle_A": {"O": -0.29}}, "structure": {"cell": {"a": 3.886, "b": 25.667, "c": 7.347}, "sites": [["Sr", "4c", 0, 0.2049, 0.25], ["Sr", "8f", 0, 0.4056, 0.5003], ["Bi", "4c", 0, 0.002, 0.25], ["Bi", "4c", 0, 0.8188, 0.25], ["O", "4c", 0, 0.649, 0.25]], "relaxed_in": "r²SCAN+rVV10", "starting_structure": "a calculated one from the Alexandria database", "slab": {"atoms": 48, "thickness_A": 12.4, "surface_cell": {"a": 7.35, "b": 16.1, "gamma": 90.0}}}, "ground_state": {"method": "r²SCAN+rVV10", "program": "dft", "energy_above_hull_meV_per_atom": 42, "magnetic_order": "none"}, "notes_on_the_results": {"notes": ["The remaining notes are on the crystal's structure and ground state.", "Spin–orbit coupling takes the ground state's density of states at the Fermi level from 0.15 to 0.18 per eV per atom."]}, "run_times": {"this_property": ["The learned potential PET-OMat, first guess at the structure, which DFT may not use (12 atoms): 12 s on 4 vCPUs (AMD EPYC).", "The learned potential PET-OMat, screening and relaxations of candidate slabs, 4 runs (at most 112 atoms): from 26 s (1 face) to 4.3 min (14 faces) on 16 vCPUs (AMD EPYC), summing to 6.9 min.", "r²SCAN+rVV10 relaxation in a fixed cell, 3 runs (cell with vacuum): from 42 s (24 atoms, 30 k-points, 7 steps) to 72 s (24 atoms, 30 k-points, 5 steps) on 16 vCPUs, summing to 3.0 min.", "r²SCAN+rVV10 relaxation in a fixed cell (12 atoms, 50 k-points, cell with vacuum, 4 steps): 30 s on 4 vCPUs (Intel Xeon 6975P-C).", "r²SCAN+rVV10 single point, 3 runs: from 23 s (12 atoms, 672 k-points) to 78 s (48 atoms, 32 k-points, cell with vacuum) on 16 vCPUs, summing to 2.9 min.", "r²SCAN+rVV10 single point, 4 runs: from 41 s (12 atoms, 112 k-points, cell with vacuum) to 2.9 min (12 atoms, 616 k-points) on 4 vCPUs, summing to 7.3 min.", "Together these used 3.9 vCPU-hours.", "These runs were for 4 cuts of its faces together."]}}